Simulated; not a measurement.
{"formula": "KAg11V4O16", "space_group": "Pbca", "property": "an insulator's quasiparticle gap, with spin–orbit coupling", "method": {"name": "G₀W₀ with spin–orbit coupling, starting from the crystal as relaxed in r²SCAN", "program": "dft", "run_in": "G₀W₀ with spin–orbit coupling", "as_run": ["G₀W₀ from r²SCAN, by the DFT code, on the structure that r²SCAN relaxed in the DFT code, with the screening's full dependence on frequency and without phonons. Each band edge is then moved as spin–orbit coupling moves it in r²SCAN."], "by_quantity": ["band gap, least direct gap: G₀W₀ from r²SCAN, plus r²SCAN's shift by spin–orbit coupling"], "in_general": "One step of many-body perturbation theory corrects the band edges, usually r²SCAN's. With elements beyond Ni, each then moves as spin–orbit coupling moves it in r²SCAN. Excitons and phonons are left out. On 23 heavy-atom crystals it missed measured gaps by 0.2 eV on average and 0.9 at worst, mostly too wide. Beyond those, CsF's was 0.8 too narrow. Those tests extrapolated the basis, where this calculation takes the DFT code's correction for it, and their errors needn't hold where compact d or f levels form a band edge. The DFT code calculates the quasiparticle levels, and r²SCAN's with and without the coupling. Our own scripts extrapolate the first in k-points, apply the DFT code's correction for the incomplete basis, interpolate them onto the crystal's denser bands, and add the coupling's effect.", "caveats": ["No parameter was fitted to measurement, but r²SCAN is G₀W₀'s usual start here because it came nearest to measured gaps in tests, which may have included this crystal."]}, "notes": ["G₀W₀ from r²SCAN, by the DFT code, on the structure that r²SCAN relaxed in the DFT code, with the screening's full dependence on frequency and without phonons. Each band edge is then moved as spin–orbit coupling moves it in r²SCAN."], "caution": "Some of these results are doubtful; see the notes after them.", "values": {"band_gap_by_G₀W₀_plus_r²SCAN's_shift_by_spin–orbit_coupling_in_eV": 2.26, "least_direct_gap_by_G₀W₀_plus_r²SCAN's_shift_by_spin–orbit_coupling_in_eV": 2.26, "excess_of_the_least_direct_gap_over_the_band_gap_by_G₀W₀_plus_r²SCAN's_shift_by_spin–orbit_coupling_in_eV": 0}, "structure": {"cell": {"a": 10.421, "b": 16.594, "c": 10.612}, "sites": [["K", "4a", 0, 0, 0], ["Ag", "4b", 0, 0, 0.5], ["Ag", "8c", 0.0245, 0.1365, 0.276], ["Ag", "8c", 0.0307, 0.6348, 0.7913], ["Ag", "8c", 0.2106, 0.625, 0.9903], ["Ag", "8c", 0.2113, 0.1227, 0.4732], ["Ag", "8c", 0.2459, 0.2441, 0.7611], ["V", "8c", 0, 0.231, 0.9837], ["V", "8c", 0.2401, 0.003, 0.7346], ["O", "8c", 0.0825, 0.6667, 0.4237], ["O", "8c", 0.0804, 0.0005, 0.6851], ["O", "8c", 0.089, 0.2066, 0.5826], ["O", "8c", 0.1042, 0.1786, 0.8884], ["O", "8c", 0.106, 0.714, 0.1145], ["O", "8c", 0.181, 0.0797, 0.1761], ["O", "8c", 0.1869, 0.5876, 0.6762], ["O", "8c", 0.2429, 0.0032, 0.8969]], "relaxed_in": "r²SCAN", "starting_structure": "a measured one from the Crystallography Open Database"}, "notes_on_the_results": {"notes": ["Band gap in G₀W₀, with spin–orbit coupling: 2.26 eV, direct, at Γ. Other k-points, in another valley or along a flat band, lie so near an edge in energy that whether the gap is direct is too close to tell. Taken at face value, the valence band is 0.02 eV lower at the zone-boundary point k = (0.5, 0, 0) than at Γ. Here k is in the reciprocal axes of the conventional cell. Without the coupling the band gap is 2.27 eV. The steps and the error that follow are of that gap.", "In r²SCAN, G₀W₀'s two edge states lie 1.18 eV apart. With bare exact exchange in place of r²SCAN's exchange and correlation they would lie 9.0 eV apart, so screening takes back 6.7 eV. The quasiparticles' weights Z are 0.74 at the top and 0.77 at the bottom.", "Convergence: 2 k-points, with the screening and the empty bands cut off at 100 eV, give an unconverged 1.93 eV between the final edge states. Extrapolating the mesh, from 1 and 2 points, changes that by −0.01 eV. The DFT code's own correction for the incomplete basis, taken from two further runs on that finer mesh, one without it and one with it and with the program's own choice of bands and screening cutoff, changes those states' separation by +0.35 eV. An edge lies between the mesh's points, where the correction is interpolated. The numerical error is about ±0.25 eV, mostly from the basis. That error's share from the basis isn't measured for this crystal, but is taken as 40% of the correction, and at least 0.25 eV.", "The compact d levels of Ag and V converge very slowly with the basis in GW, so where they form a band edge, the gap rests on the DFT code's correction for that basis, and may be off by a few tenths of an eV. But its accuracy isn't established for V, where the error may be larger."], "on_the_method": {"caveats": ["The compact d levels of Ag and V converge very slowly with the basis in GW, so where they form a band edge, the gap rests on the DFT code's correction for that basis, and may be off by a few tenths of an eV. But its accuracy isn't established for V, where the error may be larger.", "An edge lies between the mesh's points, where the correction is interpolated. The numerical error is about ±0.25 eV, mostly from the basis. That error's share from the basis isn't measured for this crystal, but is taken as 40% of the correction, and at least 0.25 eV."], "uncertainty_of_the_calculation": {"band gap": "0.25 eV"}}}, "run_times": {"this_calculation": ["G₀W₀@r²SCAN quasiparticle energies with their ground state, 2 runs (128 atoms, 4,899 bands, 100 eV screening cutoff): 2.3 min (1 k-point) and 3.8 min (2 k-points) on 60 vCPUs (AMD EPYC).", "G₀W₀@r²SCAN quasiparticle energies without the basis correction, with their ground state (128 atoms, 2 k-points, 4,899 bands, 100 eV screening cutoff): 2.4 min on 60 vCPUs (Intel Xeon).", "G₀W₀@r²SCAN quasiparticle energies with the basis correction, with their ground state (128 atoms, 2 k-points, 3,165 bands, 101 eV screening cutoff): 5.5 min on 60 vCPUs (Intel Xeon).", "r²SCAN+SOC single point with band energies (128 atoms, 8 k-points, with a search for the band edges over many further k-points): 13 min on 16 vCPUs (Intel Xeon).", "r²SCAN single point with band energies (128 atoms, 8 k-points, bands at 1 k-point): 60 s on 16 vCPUs (Intel Xeon).", "Together these used 18 vCPU-hours."]}}